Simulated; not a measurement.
{"formula": "CuScTe2", "space_group": "P-42_1m", "property": "band gap", "method": {"name": "HSE06, without phonons or spin–orbit coupling, but for the values that name the coupling", "program": "dft", "known_error": "In our tests on 80 compounds of Cu or Ag, HSE06 missed the measured gap by 0.35 eV on average, and was usually too narrow."}, "notes": ["HSE06's band edges were sought on its k-mesh, at points where the ground state's bands lie at or near their edges, and where its own levels pointed to a narrower gap. So a place that symmetry doesn't fix is usually taken from those bands, and is only rough.", "The change that spin–orbit coupling makes to the gap is from HSE06 made self-consistent with it.", "Coordinates of k are in the reciprocal axes of the conventional cell."], "caution": "The crystal's structure or ground state is in some doubt; see the notes after the results.", "structure": {"cell": {"a": 6.595, "c": 4.549}, "sites": [["Cu", "2a", 0, 0, 0], ["Sc", "2c", 0, 0.5, 0.2041], ["Te", "4e", 0.2003, 0.7003, 0.7227]], "relaxed_in": "r²SCAN+rVV10", "starting_structure": "a calculated one from the Alexandria database"}, "values": {"band_gap_eV": 0.96, "gap_type": "indirect, but nearly direct", "valence_top_at": "Γ", "conduction_bottom_at": "near k = (0, 0, 0.06)", "least_direct_gap_eV": 0.99, "least_direct_gap_at": "Γ", "band_gap_with_spin_orbit_eV": 0.69, "gap_type_with_spin_orbit": "indirect", "least_direct_gap_with_spin_orbit_eV": 0.73}, "ground_state": {"method": "r²SCAN+rVV10", "program": "dft", "energy_above_hull_meV_per_atom": 57, "band_gap_eV": 0.51, "band_gap_with_spin_orbit_eV": 0.3, "magnetic_order": "none"}, "notes_on_the_results": {"notes": ["At their nearest, the two edges' k-points lie 0.08 Å⁻¹ apart.", "The remaining notes are on the crystal's structure and ground state.", "Another structure of this formula, one built by analogy with a form of AgScS₂, in space group R3m, lies 49 meV per atom below the crystal."]}, "run_times": {"this_property": ["HSE06 single point with band energies, 2 runs (8 atoms): 12 s (16 k-points, bands at 1 k-point) and 17 s (64 k-points, bands at 3 k-points) on 16 vCPUs.", "HSE06 single point (8 atoms, 64 k-points): 23 s on 16 vCPUs (Intel Xeon).", "HSE06+SOC single point with band energies (8 atoms, 16 k-points, bands at 1 k-point): 69 s on 16 vCPUs (Intel Xeon).", "Together these used 32 vCPU-minutes."]}}